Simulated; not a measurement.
{"material": "amorphous Ta₀.₈Mg₀.₂O₂.₂ on GaN", "family": "amorphous insulators on GaN and silicon carbide", "design": {"channel": "GaN", "host": "Ta", "guest": "Mg", "share": 0.2, "nitrogen": 0}, "what": "one periodic stack of amorphous Ta₀.₈Mg₀.₂O₂.₂ and GaN(0001), with two interfaces", "formula": "Ga120Mg7Ta28H18N120O86", "method": "Quenched from the melt with the learned potential PET-MAD, and partly relaxed in r²SCAN with the channel's inner planes held. The barriers use this stack's line-up, HSE06 edges for the channel, and dielectric-dependent PBE0 edges for the vibrating glass. The channel is two mirrored halves, whose backs are capped with hydrogen and face each other across a gap.", "check_against_measurements": {"summary": "Barriers for holes were compared with 18 photoemission values from three groups, mostly of simple oxides on GaN. A change of insulator within one group's values was 0.63 eV off, against 1.03 eV for predicting no change, but among the metal oxides alone it was hardly better than predicting no change. Barriers for electrons failed the same check (1.6 eV off, no better than no change), and oxynitrides, the interface's own dipole and the other properties are unchecked.", "properties": {"barrier for holes": {"bar": "missed, with an error in a change of 0.63 eV, where 0.5 was allowed and predicting no change gives 1.03", "least_change_taken_as_resolved": "0.65 eV"}}, "failed": {"barrier for electrons": "an error in a change of 1.63 eV, against a bar of 0.50 and 1.60 for predicting no change"}}, "known_limit": "Against 12 measured cases on GaN and SiC, ten of this method's conduction edges were within about 0.8 eV, as often high as low. MgO's was about 3 eV too low, and that of an oxide of Al and Ti 1.5 eV too high. So a change in the barrier for electrons between insulators was no better than predicting none.", "caveats": ["By our own rule, a cell is partly crystallised if its cations' strongest Bragg peak is over half a perfect crystal's. Glassy ones have 0.15 to 0.4 of it, and some lie between.", "The hybrid's gaps of these glasses can miss those of real films by about 2 eV either way. Silica's is 9.9 eV against a measured 8.9 (Afanas'ev and Stesmans, 2000), and MgO's barriers on GaN are 2.3 eV for holes and 0.1 for electrons, against a measured 1.2 and 2.8 (Supardan and colleagues, 2019)."], "against_photoemission": "This very pair wasn't compared. In the check's Ta₂O₅ on GaN, the insulator's conduction edge over the channel's valence edge is 0.78 eV above one group's measured value, and the barrier for holes is 0.44 eV above one group's measured value. This design may miss by another amount.", "quench_ps": 14.4, "partly_crystallised": false, "strongest_bragg_peak_of_the_cations": 0.297, "barriers_ev": {"electrons": 1.122, "holes": 1.633}, "r2scan_gap_at_one_k_point_ev": 2.374, "largest_force_left_ev_angstrom": 0.192, "structure_from_learned_potential": {"lattice_angstrom": [[9.567, 5.524, 0.0], [-9.567, 5.524, 0.0], [0.0, 0.0, 47.126]], "sites_fractional": [["Ga", 0.9989, 0.4968, 0.597], ["Ga", 0.1621, 0.8287, 0.5936], ["Ga", 0.9954, 0.9954, 0.5935], ["Ga", 0.1644, 0.3305, 0.5953], ["Ga", 0.3312, 0.6643, 0.594], ["Ga", 0.3327, 0.1664, 0.5955], ["Ga", 0.498, 0.4984, 0.5956], ["Ga", 0.6625, 0.8296, 0.5947], ["Ga", 0.4984, 0.9987, 0.5948], ["Ga", 0.6676, 0.329, 0.5975], ["Ga", 0.8314, 0.6637, 0.5954], ["Ga", 0.8322, 0.1641, 0.5947], ["N", 0.1637, 0.6618, 0.5818], ["N", 0.3303, 0.9983, 0.5823], ["N", 0.1641, 0.1626, 0.5819], ["N", 0.3318, 0.4972, 0.5814], ["N", 0.4982, 0.8324, 0.5815], ["N", 0.5025, 0.3331, 0.5828], ["N", 0.6638, 0.6631, 0.5817], ["N", 0.8283, 0.9964, 0.5812], ["N", 0.6643, 0.1635, 0.5815], ["N", 0.8327, 0.4978, 0.5828], ["N", 0.9964, 0.8292, 0.5807], ["N", 0.0002, 0.3324, 0.5817], ["Ga", 0.1656, 0.665, 0.5403], ["Ga", 0.3331, 0.0002, 0.5404], ["Ga", 0.1666, 0.1665, 0.5403], ["Ga", 0.3334, 0.4995, 0.5402], ["Ga", 0.5001, 0.8336, 0.5401], ["Ga", 0.5013, 0.3338, 0.5409], ["Ga", 0.6663, 0.666, 0.5404], ["Ga", 0.8323, 0.9997, 0.54], ["Ga", 0.6666, 0.1667, 0.5404], ["Ga", 0.8332, 0.4994, 0.5411], ["Ga", 0.9991, 0.8324, 0.5398], ["Ga", 0.0004, 0.3337, 0.5405], ["N", 0.0, 0.5, 0.5267], ["N", 0.1667, 0.8333, 0.5267], ["N", 0.0, 0.0, 0.5267], ["N", 0.1667, 0.3333, 0.5267], ["N", 0.3333, 0.6667, 0.5267], ["N", 0.3333, 0.1667, 0.5267], ["N", 0.5, 0.5, 0.5267], ["N", 0.6667, 0.8333, 0.5267], ["N", 0.5, 0.0, 0.5267], ["N", 0.6667, 0.3333, 0.5267], ["N", 0.8333, 0.6667, 0.5267], ["N", 0.8333, 0.1667, 0.5267], ["Ga", 0.0, 0.5, 0.4851], ["Ga", 0.1667, 0.8333, 0.4851], ["Ga", 0.0, 0.0, 0.4851], ["Ga", 0.1667, 0.3333, 0.4851], ["Ga", 0.3333, 0.6667, 0.4851], ["Ga", 0.3333, 0.1667, 0.4851], ["Ga", 0.5, 0.5, 0.4851], ["Ga", 0.6667, 0.8333, 0.4851], ["Ga", 0.5, 0.0, 0.4851], ["Ga", 0.6667, 0.3333, 0.4851], ["Ga", 0.8333, 0.6667, 0.4851], ["Ga", 0.8333, 0.1667, 0.4851], ["N", 0.1667, 0.6667, 0.4716], ["N", 0.3333, 1.0, 0.4716], ["N", 0.1667, 0.1667, 0.4716], ["N", 0.3333, 0.5, 0.4716], ["N", 0.5, 0.8333, 0.4716], ["N", 0.5, 0.3333, 0.4716], ["N", 0.6667, 0.6667, 0.4716], ["N", 0.8333, 1.0, 0.4716], ["N", 0.6667, 0.1667, 0.4716], ["N", 0.8333, 0.5, 0.4716], ["N", 0.0, 0.8333, 0.4716], ["N", 1.0, 0.3333, 0.4716], ["Ga", 0.1667, 0.6667, 0.43], ["Ga", 0.3333, 1.0, 0.43], ["Ga", 0.1667, 0.1667, 0.43], ["Ga", 0.3333, 0.5, 0.43], ["Ga", 0.5, 0.8333, 0.43], ["Ga", 0.5, 0.3333, 0.43], ["Ga", 0.6667, 0.6667, 0.43], ["Ga", 0.8333, 1.0, 0.43], ["Ga", 0.6667, 0.1667, 0.43], ["Ga", 0.8333, 0.5, 0.43], ["Ga", 0.0, 0.8333, 0.43], ["Ga", 1.0, 0.3333, 0.43], ["N", 0.0, 0.5, 0.4165], ["N", 0.1667, 0.8333, 0.4165], ["N", 0.0, 0.0, 0.4165], ["N", 0.1667, 0.3333, 0.4165], ["N", 0.3333, 0.6667, 0.4165], ["N", 0.3333, 0.1667, 0.4165], ["N", 0.5, 0.5, 0.4165], ["N", 0.6667, 0.8333, 0.4165], ["N", 0.5, 0.0, 0.4165], ["N", 0.6667, 0.3333, 0.4165], ["N", 0.8333, 0.6667, 0.4165], ["N", 0.8333, 0.1667, 0.4165], ["Ga", 0.0, 0.5, 0.3749], ["Ga", 0.1667, 0.8333, 0.3749], ["Ga", 0.0, 0.0, 0.3749], ["Ga", 0.1667, 0.3333, 0.3749], ["Ga", 0.3333, 0.6667, 0.3749], ["Ga", 0.3333, 0.1667, 0.3749], ["Ga", 0.5, 0.5, 0.3749], ["Ga", 0.6667, 0.8333, 0.3749], ["Ga", 0.5, 0.0, 0.3749], ["Ga", 0.6667, 0.3333, 0.3749], ["Ga", 0.8333, 0.6667, 0.3749], ["Ga", 0.8333, 0.1667, 0.3749], ["N", 0.1667, 0.6667, 0.3613], ["N", 0.3333, 1.0, 0.3613], ["N", 0.1667, 0.1667, 0.3613], ["N", 0.3333, 0.5, 0.3613], ["N", 0.5, 0.8333, 0.3613], ["N", 0.5, 0.3333, 0.3613], ["N", 0.6667, 0.6667, 0.3613], ["N", 0.8333, 1.0, 0.3613], ["N", 0.6667, 0.1667, 0.3613], ["N", 0.8333, 0.5, 0.3613], ["N", 0.0, 0.8333, 0.3613], ["N", 1.0, 0.3333, 0.3613], ["H", 0.3333, 1.0, 0.3397], ["H", 0.1667, 0.1667, 0.3397], ["H", 0.3333, 0.5, 0.3397], ["H", 0.5, 0.8333, 0.3397], ["H", 0.6667, 0.6667, 0.3397], ["H", 0.6667, 0.1667, 0.3397], ["H", 0.8333, 0.5, 0.3397], ["H", 0.0, 0.8333, 0.3397], ["H", 1.0, 0.3333, 0.3397], ["Ga", 0.0029, 0.5073, 0.0], ["Ga", 0.1697, 0.8368, 0.9986], ["Ga", 0.0021, 0.0055, 0.0001], ["Ga", 0.1682, 0.338, 0.0017], ["Ga", 0.3329, 0.6705, 0.9993], ["Ga", 0.3333, 0.1704, 0.0002], ["Ga", 0.5019, 0.5065, 0.0008], ["Ga", 0.6691, 0.8374, 0.9999], ["Ga", 0.4991, 0.004, 0.0005], ["Ga", 0.6682, 0.3378, 0.0018], ["Ga", 0.8349, 0.6697, 0.0013], ["Ga", 0.8341, 0.1727, 0.9999], ["N", 0.1681, 0.6714, 0.0143], ["N", 0.3332, 0.0044, 0.0138], ["N", 0.1677, 0.1707, 0.0145], ["N", 0.3345, 0.5048, 0.0137], ["N", 0.5016, 0.837, 0.0127], ["N", 0.4997, 0.3375, 0.0133], ["N", 0.669, 0.672, 0.0147], ["N", 0.8348, 0.0058, 0.0132], ["N", 0.6676, 0.169, 0.0144], ["N", 0.8356, 0.5039, 0.0141], ["N", 0.0027, 0.8384, 0.0128], ["N", 0.0001, 0.3378, 0.0135], ["Ga", 0.167, 0.6674, 0.055], ["Ga", 0.3328, 0.0001, 0.0549], ["Ga", 0.1668, 0.1668, 0.0554], ["Ga", 0.3338, 0.5011, 0.0551], ["Ga", 0.5001, 0.8337, 0.0546], ["Ga", 0.4996, 0.3336, 0.055], ["Ga", 0.6671, 0.6677, 0.0554], ["Ga", 0.8335, 0.0007, 0.0548], ["Ga", 0.6669, 0.1665, 0.0553], ["Ga", 0.8343, 0.5007, 0.0553], ["Ga", 0.0012, 0.8342, 0.0546], ["Ga", 0.9997, 0.3339, 0.055], ["N", 0.0, 0.5, 0.0687], ["N", 0.1667, 0.8333, 0.0687], ["N", 0.0, 0.0, 0.0687], ["N", 0.1667, 0.3333, 0.0687], ["N", 0.3333, 0.6667, 0.0687], ["N", 0.3333, 0.1667, 0.0687], ["N", 0.5, 0.5, 0.0687], ["N", 0.6667, 0.8333, 0.0687], ["N", 0.5, 0.0, 0.0687], ["N", 0.6667, 0.3333, 0.0687], ["N", 0.8333, 0.6667, 0.0687], ["N", 0.8333, 0.1667, 0.0687], ["Ga", 0.0, 0.5, 0.1102], ["Ga", 0.1667, 0.8333, 0.1102], ["Ga", 0.0, 0.0, 0.1102], ["Ga", 0.1667, 0.3333, 0.1102], ["Ga", 0.3333, 0.6667, 0.1102], ["Ga", 0.3333, 0.1667, 0.1102], ["Ga", 0.5, 0.5, 0.1102], ["Ga", 0.6667, 0.8333, 0.1102], ["Ga", 0.5, 0.0, 0.1102], ["Ga", 0.6667, 0.3333, 0.1102], ["Ga", 0.8333, 0.6667, 0.1102], ["Ga", 0.8333, 0.1667, 0.1102], ["N", 0.1667, 0.6667, 0.1238], ["N", 0.3333, 1.0, 0.1238], ["N", 0.1667, 0.1667, 0.1238], ["N", 0.3333, 0.5, 0.1238], ["N", 0.5, 0.8333, 0.1238], ["N", 0.5, 0.3333, 0.1238], ["N", 0.6667, 0.6667, 0.1238], ["N", 0.8333, 1.0, 0.1238], ["N", 0.6667, 0.1667, 0.1238], ["N", 0.8333, 0.5, 0.1238], ["N", 0.0, 0.8333, 0.1238], ["N", 1.0, 0.3333, 0.1238], ["Ga", 0.1667, 0.6667, 0.1653], ["Ga", 0.3333, 1.0, 0.1653], ["Ga", 0.1667, 0.1667, 0.1653], ["Ga", 0.3333, 0.5, 0.1653], ["Ga", 0.5, 0.8333, 0.1653], ["Ga", 0.5, 0.3333, 0.1653], ["Ga", 0.6667, 0.6667, 0.1653], ["Ga", 0.8333, 1.0, 0.1653], ["Ga", 0.6667, 0.1667, 0.1653], ["Ga", 0.8333, 0.5, 0.1653], ["Ga", 0.0, 0.8333, 0.1653], ["Ga", 1.0, 0.3333, 0.1653], ["N", 0.0, 0.5, 0.1789], ["N", 0.1667, 0.8333, 0.1789], ["N", 0.0, 0.0, 0.1789], ["N", 0.1667, 0.3333, 0.1789], ["N", 0.3333, 0.6667, 0.1789], ["N", 0.3333, 0.1667, 0.1789], ["N", 0.5, 0.5, 0.1789], ["N", 0.6667, 0.8333, 0.1789], ["N", 0.5, 0.0, 0.1789], ["N", 0.6667, 0.3333, 0.1789], ["N", 0.8333, 0.6667, 0.1789], ["N", 0.8333, 0.1667, 0.1789], ["Ga", 0.0, 0.5, 0.2204], ["Ga", 0.1667, 0.8333, 0.2204], ["Ga", 0.0, 0.0, 0.2204], ["Ga", 0.1667, 0.3333, 0.2204], ["Ga", 0.3333, 0.6667, 0.2204], ["Ga", 0.3333, 0.1667, 0.2204], ["Ga", 0.5, 0.5, 0.2204], ["Ga", 0.6667, 0.8333, 0.2204], ["Ga", 0.5, 0.0, 0.2204], ["Ga", 0.6667, 0.3333, 0.2204], ["Ga", 0.8333, 0.6667, 0.2204], ["Ga", 0.8333, 0.1667, 0.2204], ["N", 0.1667, 0.6667, 0.234], ["N", 0.3333, 1.0, 0.234], ["N", 0.1667, 0.1667, 0.234], ["N", 0.3333, 0.5, 0.234], ["N", 0.5, 0.8333, 0.234], ["N", 0.5, 0.3333, 0.234], ["N", 0.6667, 0.6667, 0.234], ["N", 0.8333, 1.0, 0.234], ["N", 0.6667, 0.1667, 0.234], ["N", 0.8333, 0.5, 0.234], ["N", 0.0, 0.8333, 0.234], ["N", 1.0, 0.3333, 0.234], ["H", 0.3333, 1.0, 0.2557], ["H", 0.1667, 0.1667, 0.2557], ["H", 0.3333, 0.5, 0.2557], ["H", 0.5, 0.8333, 0.2557], ["H", 0.6667, 0.6667, 0.2557], ["H", 0.6667, 0.1667, 0.2557], ["H", 0.8333, 0.5, 0.2557], ["H", 0.0, 0.8333, 0.2557], ["H", 1.0, 0.3333, 0.2557], ["O", 0.4909, 0.9808, 0.8105], ["O", 0.8451, 0.1787, 0.6331], ["Ta", 0.3496, 0.6316, 0.8287], ["O", 0.0425, 0.7144, 0.9135], ["O", 0.1695, 0.4372, 0.7475], ["O", 0.3481, 0.6697, 0.633], ["Ta", 0.8881, 0.3504, 0.8339], ["O", 0.7527, 0.2988, 0.9085], ["O", 0.6923, 0.0901, 0.6813], ["O", 0.0211, 0.8466, 0.8632], ["Ta", 0.9869, 0.7264, 0.7301], ["O", 0.7576, 0.3742, 0.6889], ["O", 0.661, 0.0063, 0.9203], ["O", 0.2883, 0.3413, 0.9092], ["Ta", 0.8503, 0.5765, 0.7993], ["Ta", 0.0137, 0.8553, 0.9028], ["Mg", 0.7894, 0.2165, 0.777], ["Ta", 0.5818, 0.2974, 0.7033], ["O", 0.8277, 0.1835, 0.9594], ["O", 0.9524, 0.9584, 0.6313], ["O", 0.0107, 0.1428, 0.7265], ["O", 0.6965, 0.8413, 0.9607], ["O", 0.56, 0.9001, 0.8655], ["O", 0.3916, 0.5496, 0.8626], ["O", 0.9519, 0.8213, 0.6833], ["O", 0.7861, 0.372, 0.7979], ["Ta", 0.6382, 0.7245, 0.724], ["O", 0.7234, 0.9167, 0.7275], ["Ta", 0.682, 0.6739, 0.942], ["O", 0.3208, 0.328, 0.7692], ["O", 0.7264, 0.02, 0.7872], ["O", 0.554, 0.5591, 0.7495], ["O", 0.447, 0.7067, 0.7335], ["O", 0.339, 0.8333, 0.9133], ["Ta", 0.3225, 0.3216, 0.6568], ["O", 0.6501, 0.8004, 0.6348], ["O", 0.0112, 0.1829, 0.9168], ["O", 0.1909, 0.0057, 0.6766], ["O", 0.9838, 0.4725, 0.6364], ["O", 0.4669, 0.2361, 0.799], ["O", 0.5094, 0.8141, 0.6803], ["Ta", 0.2732, 0.6376, 0.7509], ["O", 0.086, 0.1231, 0.7994], ["Ta", 0.6021, 0.2787, 0.8824], ["Ta", 0.8275, 0.1151, 0.7109], ["Ta", 0.1654, 0.1851, 0.9396], ["O", 0.4849, 0.3671, 0.685], ["O", 0.7728, 0.1974, 0.7371], ["O", 0.0259, 0.3648, 0.857], ["O", 0.9525, 0.2905, 0.6889], ["Ta", 0.5149, 0.4015, 0.7715], ["O", 0.2142, 0.9681, 0.824], ["O", 0.5257, 0.5453, 0.9626], ["O", 0.3474, 0.1994, 0.6343], ["Ta", 0.1743, 0.6615, 0.937], ["O", 0.0871, 0.1149, 0.8573], ["O", 0.9445, 0.7698, 0.8112], ["O", 0.6923, 0.3122, 0.6355], ["Ta", 0.4521, 0.4914, 0.8939], ["O", 0.5161, 0.6868, 0.9113], ["O", 0.4758, 0.5014, 0.636], ["O", 0.4878, 0.1272, 0.8583], ["O", 0.5003, 0.0341, 0.9619], ["Ta", 0.4957, 0.9728, 0.6721], ["O", 0.0228, 0.5177, 0.9612], ["Mg", 0.1077, 0.758, 0.8374], ["Ta", 0.4103, 0.0802, 0.8217], ["O", 0.3152, 0.6708, 0.961], ["O", 0.7601, 0.1514, 0.8368], ["O", 0.193, 0.2232, 0.6881], ["O", 0.3052, 0.1652, 0.9609], ["O", 0.3003, 0.8441, 0.6822], ["O", 0.9214, 0.6043, 0.7627], ["O", 0.5338, 0.756, 0.8196], ["Ta", 0.8459, 0.318, 0.6555], ["O", 0.8175, 0.6754, 0.6346], ["O", 0.3265, 0.5001, 0.6812], ["O", 0.2971, 0.6553, 0.7891], ["O", 0.1866, 0.8346, 0.9603], ["O", 0.1429, 0.5129, 0.9144], ["O", 0.1729, 0.726, 0.7427], ["Ta", 0.0194, 0.9819, 0.83], ["O", 0.9797, 0.3067, 0.7964], ["O", 0.9736, 0.5608, 0.8273], ["O", 0.4879, 0.9939, 0.6341], ["O", 0.5008, 0.371, 0.874], ["Mg", 0.0104, 0.3516, 0.9389], ["O", 0.8176, 0.6624, 0.9623], ["Ta", 0.0566, 0.0296, 0.6998], ["O", 0.6563, 0.5245, 0.7984], ["Mg", 0.8386, 0.0142, 0.9373], ["O", 0.1887, 0.3276, 0.6338], ["O", 0.635, 0.5464, 0.9104], ["O", 0.1617, 0.3265, 0.9623], ["Mg", 0.1401, 0.353, 0.7064], ["O", 0.5783, 0.3251, 0.7434], ["Ta", 0.4596, 0.6482, 0.6588], ["Ta", 0.8189, 0.822, 0.6541], ["O", 0.4765, 0.1085, 0.6959], ["O", 0.2625, 0.7167, 0.844], ["O", 0.1674, 0.0243, 0.9154], ["Ta", 0.6712, 0.9617, 0.8227], ["O", 0.8314, 0.9366, 0.8319], ["O", 0.8869, 0.9988, 0.6823], ["O", 0.6449, 0.6895, 0.6848], ["O", 0.1297, 0.796, 0.6318], ["Mg", 0.0985, 0.2715, 0.8799], ["Ta", 0.6584, 0.1828, 0.9406], ["Ta", 0.5129, 0.8545, 0.9022], ["O", 0.2505, 0.4283, 0.8149], ["Mg", 0.3289, 0.004, 0.9383], ["O", 0.4978, 0.1546, 0.915], ["Ta", 0.1289, 0.815, 0.67], ["Ta", 0.1479, 0.3077, 0.7866], ["O", 0.7521, 0.3713, 0.8569], ["O", 0.8447, 0.8399, 0.9159], ["O", 0.0243, 0.656, 0.697], ["O", 0.6751, 0.3259, 0.9633], ["O", 0.0813, 0.9246, 0.7311], ["O", 0.8063, 0.7134, 0.7306], ["O", 0.0103, 0.0392, 0.961]]}, "structure_after_r2scan": {"lattice_angstrom": [[9.567, 5.524, 0.0], [-9.567, 5.524, 0.0], [0.0, 0.0, 47.126]], "sites_fractional": [["Ga", 0.9982, 0.4949, 0.597], ["Ga", 0.1621, 0.827, 0.5945], ["Ga", 0.9954, 0.9938, 0.5934], ["Ga", 0.1649, 0.329, 0.595], ["Ga", 0.332, 0.6625, 0.5942], ["Ga", 0.3321, 0.1637, 0.5949], ["Ga", 0.4982, 0.4961, 0.5954], ["Ga", 0.6627, 0.8277, 0.5949], ["Ga", 0.4984, 0.9966, 0.595], ["Ga", 0.6667, 0.3273, 0.5969], ["Ga", 0.8315, 0.662, 0.5953], ["Ga", 0.8318, 0.1628, 0.5941], ["N", 0.1641, 0.6606, 0.5822], ["N", 0.3302, 0.9956, 0.5823], ["N", 0.1636, 0.1608, 0.5815], ["N", 0.3325, 0.496, 0.5813], ["N", 0.4986, 0.8307, 0.5815], ["N", 0.5017, 0.3311, 0.5824], ["N", 0.664, 0.6617, 0.5816], ["N", 0.828, 0.9946, 0.5811], ["N", 0.6634, 0.1615, 0.5813], ["N", 0.8327, 0.4962, 0.5826], ["N", 0.9973, 0.8275, 0.5809], ["N", 0.0005, 0.3314, 0.5816], ["Ga", 0.1658, 0.6651, 0.5405], ["Ga", 0.333, 0.9996, 0.5405], ["Ga", 0.1664, 0.1662, 0.5402], ["Ga", 0.3335, 0.4994, 0.5402], ["Ga", 0.5003, 0.8334, 0.5402], ["Ga", 0.5012, 0.3337, 0.5408], ["Ga", 0.6664, 0.6659, 0.5404], ["Ga", 0.8322, 0.9994, 0.54], ["Ga", 0.6662, 0.1664, 0.5403], ["Ga", 0.8333, 0.4994, 0.541], ["Ga", 0.9994, 0.8322, 0.5399], ["Ga", 0.0005, 0.3338, 0.5404], ["N", 0.0, 0.5, 0.5267], ["N", 0.1667, 0.8333, 0.5267], ["N", 0.0, 0.0, 0.5267], ["N", 0.1667, 0.3333, 0.5267], ["N", 0.3333, 0.6667, 0.5267], ["N", 0.3333, 0.1667, 0.5267], ["N", 0.5, 0.5, 0.5267], ["N", 0.6667, 0.8333, 0.5267], ["N", 0.5, 0.0, 0.5267], ["N", 0.6667, 0.3333, 0.5267], ["N", 0.8333, 0.6667, 0.5267], ["N", 0.8333, 0.1667, 0.5267], ["Ga", 0.0, 0.5, 0.4851], ["Ga", 0.1667, 0.8333, 0.4851], ["Ga", 0.0, 0.0, 0.4851], ["Ga", 0.1667, 0.3333, 0.4851], ["Ga", 0.3333, 0.6667, 0.4851], ["Ga", 0.3333, 0.1667, 0.4851], ["Ga", 0.5, 0.5, 0.4851], ["Ga", 0.6667, 0.8333, 0.4851], ["Ga", 0.5, 0.0, 0.4851], ["Ga", 0.6667, 0.3333, 0.4851], ["Ga", 0.8333, 0.6667, 0.4851], ["Ga", 0.8333, 0.1667, 0.4851], ["N", 0.1667, 0.6667, 0.4716], ["N", 0.3333, 1.0, 0.4716], ["N", 0.1667, 0.1667, 0.4716], ["N", 0.3333, 0.5, 0.4716], ["N", 0.5, 0.8333, 0.4716], ["N", 0.5, 0.3333, 0.4716], ["N", 0.6667, 0.6667, 0.4716], ["N", 0.8333, 1.0, 0.4716], ["N", 0.6667, 0.1667, 0.4716], ["N", 0.8333, 0.5, 0.4716], ["N", 0.0, 0.8333, 0.4716], ["N", 1.0, 0.3333, 0.4716], ["Ga", 0.1667, 0.6667, 0.43], ["Ga", 0.3333, 1.0, 0.43], ["Ga", 0.1667, 0.1667, 0.43], ["Ga", 0.3333, 0.5, 0.43], ["Ga", 0.5, 0.8333, 0.43], ["Ga", 0.5, 0.3333, 0.43], ["Ga", 0.6667, 0.6667, 0.43], ["Ga", 0.8333, 1.0, 0.43], ["Ga", 0.6667, 0.1667, 0.43], ["Ga", 0.8333, 0.5, 0.43], ["Ga", 0.0, 0.8333, 0.43], ["Ga", 1.0, 0.3333, 0.43], ["N", 0.0, 0.5, 0.4165], ["N", 0.1667, 0.8333, 0.4165], ["N", 0.0, 0.0, 0.4165], ["N", 0.1667, 0.3333, 0.4165], ["N", 0.3333, 0.6667, 0.4165], ["N", 0.3333, 0.1667, 0.4165], ["N", 0.5, 0.5, 0.4165], ["N", 0.6667, 0.8333, 0.4165], ["N", 0.5, 0.0, 0.4165], ["N", 0.6667, 0.3333, 0.4165], ["N", 0.8333, 0.6667, 0.4165], ["N", 0.8333, 0.1667, 0.4165], ["Ga", 0.0, 0.5, 0.3749], ["Ga", 0.1667, 0.8333, 0.3749], ["Ga", 0.0, 0.0, 0.3749], ["Ga", 0.1667, 0.3333, 0.3749], ["Ga", 0.3333, 0.6667, 0.3749], ["Ga", 0.3333, 0.1667, 0.3749], ["Ga", 0.5, 0.5, 0.3749], ["Ga", 0.6667, 0.8333, 0.3749], ["Ga", 0.5, 0.0, 0.3749], ["Ga", 0.6667, 0.3333, 0.3749], ["Ga", 0.8333, 0.6667, 0.3749], ["Ga", 0.8333, 0.1667, 0.3749], ["N", 0.1667, 0.6667, 0.3613], ["N", 0.3333, 1.0, 0.3613], ["N", 0.1667, 0.1667, 0.3613], ["N", 0.3333, 0.5, 0.3613], ["N", 0.5, 0.8333, 0.3613], ["N", 0.5, 0.3333, 0.3613], ["N", 0.6667, 0.6667, 0.3613], ["N", 0.8333, 1.0, 0.3613], ["N", 0.6667, 0.1667, 0.3613], ["N", 0.8333, 0.5, 0.3613], ["N", 0.0, 0.8333, 0.3613], ["N", 1.0, 0.3333, 0.3613], ["H", 0.3333, 1.0, 0.3397], ["H", 0.1667, 0.1667, 0.3397], ["H", 0.3333, 0.5, 0.3397], ["H", 0.5, 0.8333, 0.3397], ["H", 0.6667, 0.6667, 0.3397], ["H", 0.6667, 0.1667, 0.3397], ["H", 0.8333, 0.5, 0.3397], ["H", 0.0, 0.8333, 0.3397], ["H", 1.0, 0.3333, 0.3397], ["Ga", 0.0038, 0.5075, 0.9995], ["Ga", 0.1705, 0.837, 0.9991], ["Ga", 0.0031, 0.006, 0.0004], ["Ga", 0.1689, 0.3381, 0.0014], ["Ga", 0.333, 0.6707, 0.9986], ["Ga", 0.334, 0.1701, 0.0007], ["Ga", 0.5034, 0.5072, 0.0003], ["Ga", 0.6705, 0.8377, 0.9999], ["Ga", 0.5001, 0.0043, 0.0002], ["Ga", 0.6688, 0.3376, 0.0012], ["Ga", 0.8369, 0.6703, 0.0016], ["Ga", 0.8348, 0.1727, 0.9998], ["N", 0.1687, 0.671, 0.0142], ["N", 0.3349, 0.0046, 0.0139], ["N", 0.1689, 0.1714, 0.0146], ["N", 0.3359, 0.5056, 0.0133], ["N", 0.5022, 0.8369, 0.0124], ["N", 0.5013, 0.3382, 0.0131], ["N", 0.6703, 0.6723, 0.0146], ["N", 0.8356, 0.0063, 0.0133], ["N", 0.6686, 0.1696, 0.0141], ["N", 0.8362, 0.5032, 0.0139], ["N", 0.004, 0.8392, 0.0131], ["N", 0.0008, 0.3381, 0.0132], ["Ga", 0.167, 0.6673, 0.0549], ["Ga", 0.3332, 0.0002, 0.055], ["Ga", 0.1669, 0.1671, 0.0554], ["Ga", 0.3339, 0.5013, 0.0548], ["Ga", 0.5, 0.8335, 0.0544], ["Ga", 0.4999, 0.334, 0.0549], ["Ga", 0.6671, 0.6675, 0.0554], ["Ga", 0.8335, 0.0009, 0.0548], ["Ga", 0.6669, 0.1665, 0.0552], ["Ga", 0.8342, 0.5004, 0.0552], ["Ga", 0.0013, 0.8344, 0.0548], ["Ga", 0.9997, 0.334, 0.0548], ["N", 0.0, 0.5, 0.0687], ["N", 0.1667, 0.8333, 0.0687], ["N", 0.0, 0.0, 0.0687], ["N", 0.1667, 0.3333, 0.0687], ["N", 0.3333, 0.6667, 0.0687], ["N", 0.3333, 0.1667, 0.0687], ["N", 0.5, 0.5, 0.0687], ["N", 0.6667, 0.8333, 0.0687], ["N", 0.5, 0.0, 0.0687], ["N", 0.6667, 0.3333, 0.0687], ["N", 0.8333, 0.6667, 0.0687], ["N", 0.8333, 0.1667, 0.0687], ["Ga", 0.0, 0.5, 0.1102], ["Ga", 0.1667, 0.8333, 0.1102], ["Ga", 0.0, 0.0, 0.1102], ["Ga", 0.1667, 0.3333, 0.1102], ["Ga", 0.3333, 0.6667, 0.1102], ["Ga", 0.3333, 0.1667, 0.1102], ["Ga", 0.5, 0.5, 0.1102], ["Ga", 0.6667, 0.8333, 0.1102], ["Ga", 0.5, 0.0, 0.1102], ["Ga", 0.6667, 0.3333, 0.1102], ["Ga", 0.8333, 0.6667, 0.1102], ["Ga", 0.8333, 0.1667, 0.1102], ["N", 0.1667, 0.6667, 0.1238], ["N", 0.3333, 1.0, 0.1238], ["N", 0.1667, 0.1667, 0.1238], ["N", 0.3333, 0.5, 0.1238], ["N", 0.5, 0.8333, 0.1238], ["N", 0.5, 0.3333, 0.1238], ["N", 0.6667, 0.6667, 0.1238], ["N", 0.8333, 1.0, 0.1238], ["N", 0.6667, 0.1667, 0.1238], ["N", 0.8333, 0.5, 0.1238], ["N", 0.0, 0.8333, 0.1238], ["N", 1.0, 0.3333, 0.1238], ["Ga", 0.1667, 0.6667, 0.1653], ["Ga", 0.3333, 1.0, 0.1653], ["Ga", 0.1667, 0.1667, 0.1653], ["Ga", 0.3333, 0.5, 0.1653], ["Ga", 0.5, 0.8333, 0.1653], ["Ga", 0.5, 0.3333, 0.1653], ["Ga", 0.6667, 0.6667, 0.1653], ["Ga", 0.8333, 1.0, 0.1653], ["Ga", 0.6667, 0.1667, 0.1653], ["Ga", 0.8333, 0.5, 0.1653], ["Ga", 0.0, 0.8333, 0.1653], ["Ga", 1.0, 0.3333, 0.1653], ["N", 0.0, 0.5, 0.1789], ["N", 0.1667, 0.8333, 0.1789], ["N", 0.0, 0.0, 0.1789], ["N", 0.1667, 0.3333, 0.1789], ["N", 0.3333, 0.6667, 0.1789], ["N", 0.3333, 0.1667, 0.1789], ["N", 0.5, 0.5, 0.1789], ["N", 0.6667, 0.8333, 0.1789], ["N", 0.5, 0.0, 0.1789], ["N", 0.6667, 0.3333, 0.1789], ["N", 0.8333, 0.6667, 0.1789], ["N", 0.8333, 0.1667, 0.1789], ["Ga", 0.0, 0.5, 0.2204], ["Ga", 0.1667, 0.8333, 0.2204], ["Ga", 0.0, 0.0, 0.2204], ["Ga", 0.1667, 0.3333, 0.2204], ["Ga", 0.3333, 0.6667, 0.2204], ["Ga", 0.3333, 0.1667, 0.2204], ["Ga", 0.5, 0.5, 0.2204], ["Ga", 0.6667, 0.8333, 0.2204], ["Ga", 0.5, 0.0, 0.2204], ["Ga", 0.6667, 0.3333, 0.2204], ["Ga", 0.8333, 0.6667, 0.2204], ["Ga", 0.8333, 0.1667, 0.2204], ["N", 0.1667, 0.6667, 0.234], ["N", 0.3333, 1.0, 0.234], ["N", 0.1667, 0.1667, 0.234], ["N", 0.3333, 0.5, 0.234], ["N", 0.5, 0.8333, 0.234], ["N", 0.5, 0.3333, 0.234], ["N", 0.6667, 0.6667, 0.234], ["N", 0.8333, 1.0, 0.234], ["N", 0.6667, 0.1667, 0.234], ["N", 0.8333, 0.5, 0.234], ["N", 0.0, 0.8333, 0.234], ["N", 1.0, 0.3333, 0.234], ["H", 0.3333, 1.0, 0.2557], ["H", 0.1667, 0.1667, 0.2557], ["H", 0.3333, 0.5, 0.2557], ["H", 0.5, 0.8333, 0.2557], ["H", 0.6667, 0.6667, 0.2557], ["H", 0.6667, 0.1667, 0.2557], ["H", 0.8333, 0.5, 0.2557], ["H", 0.0, 0.8333, 0.2557], ["H", 1.0, 0.3333, 0.2557], ["O", 0.4733, 0.9513, 0.8091], ["O", 0.8406, 0.1753, 0.6325], ["Ta", 0.3348, 0.5838, 0.8291], ["O", 0.0603, 0.7424, 0.9123], ["O", 0.171, 0.4821, 0.7319], ["O", 0.3533, 0.6645, 0.633], ["Ta", 0.8689, 0.3146, 0.8333], ["O", 0.7418, 0.2894, 0.9071], ["O", 0.6877, 0.0771, 0.6798], ["O", 0.9787, 0.7749, 0.8608], ["Ta", 0.0015, 0.725, 0.7355], ["O", 0.7503, 0.3618, 0.689], ["O", 0.6645, 0.0034, 0.9185], ["O", 0.3027, 0.3411, 0.9129], ["Ta", 0.8258, 0.5281, 0.797], ["Ta", 0.0136, 0.8683, 0.8981], ["Mg", 0.7859, 0.1774, 0.7762], ["Ta", 0.5739, 0.2814, 0.7034], ["O", 0.8261, 0.1801, 0.9589], ["O", 0.95, 0.9538, 0.6309], ["O", 0.0034, 0.1337, 0.7259], ["O", 0.7009, 0.842, 0.9608], ["O", 0.5507, 0.8801, 0.8639], ["O", 0.4082, 0.5456, 0.8638], ["O", 0.9512, 0.8179, 0.6828], ["O", 0.7729, 0.331, 0.7957], ["Ta", 0.6429, 0.7166, 0.7254], ["O", 0.7209, 0.9091, 0.7253], ["Ta", 0.6917, 0.677, 0.9424], ["O", 0.2861, 0.313, 0.7696], ["O", 0.7081, 0.9772, 0.785], ["O", 0.538, 0.5289, 0.7473], ["O", 0.4562, 0.7084, 0.74], ["O", 0.3426, 0.8313, 0.9128], ["Ta", 0.3217, 0.3135, 0.6562], ["O", 0.6492, 0.7947, 0.6348], ["O", 0.0129, 0.1797, 0.9168], ["O", 0.1939, 0.0019, 0.6775], ["O", 0.9798, 0.4696, 0.6364], ["O", 0.4182, 0.1933, 0.7968], ["O", 0.504, 0.8001, 0.6819], ["Ta", 0.2735, 0.6327, 0.753], ["O", 0.072, 0.0743, 0.8076], ["Ta", 0.5858, 0.2541, 0.8811], ["Ta", 0.8246, 0.1071, 0.7098], ["Ta", 0.1696, 0.183, 0.9401], ["O", 0.4785, 0.3509, 0.6846], ["O", 0.7622, 0.1814, 0.7364], ["O", 0.9995, 0.3129, 0.8566], ["O", 0.9446, 0.2815, 0.6871], ["Ta", 0.4854, 0.3725, 0.77], ["O", 0.1904, 0.9144, 0.8253], ["O", 0.5329, 0.5446, 0.9621], ["O", 0.3433, 0.1894, 0.6336], ["Ta", 0.1725, 0.6669, 0.9366], ["O", 0.0344, 0.0171, 0.8658], ["O", 0.9115, 0.7298, 0.8077], ["O", 0.6869, 0.3091, 0.6349], ["Ta", 0.4606, 0.4901, 0.8966], ["O", 0.5181, 0.6855, 0.9124], ["O", 0.4794, 0.4936, 0.6356], ["O", 0.463, 0.1084, 0.8556], ["O", 0.5009, 0.031, 0.9615], ["Ta", 0.4917, 0.9589, 0.6721], ["O", 0.0225, 0.5178, 0.9606], ["Mg", 0.0948, 0.7093, 0.8404], ["Ta", 0.3815, 0.0425, 0.82], ["O", 0.3138, 0.6711, 0.9603], ["O", 0.745, 0.1178, 0.8324], ["O", 0.1864, 0.2168, 0.6868], ["O", 0.3071, 0.1618, 0.9614], ["O", 0.2956, 0.8305, 0.6832], ["O", 0.8984, 0.5642, 0.7609], ["O", 0.5088, 0.7188, 0.8159], ["Ta", 0.8397, 0.3133, 0.6549], ["O", 0.8177, 0.6706, 0.6344], ["O", 0.3304, 0.4911, 0.6796], ["O", 0.2581, 0.5527, 0.7894], ["O", 0.188, 0.8355, 0.9609], ["O", 0.1388, 0.522, 0.913], ["O", 0.173, 0.7357, 0.7517], ["Ta", 0.9718, 0.901, 0.8308], ["O", 0.9792, 0.2738, 0.7953], ["O", 0.9583, 0.5255, 0.8244], ["O", 0.4843, 0.9824, 0.6341], ["O", 0.5047, 0.3638, 0.8761], ["Mg", 0.0222, 0.3566, 0.9375], ["O", 0.8262, 0.6648, 0.9626], ["Ta", 0.0537, 0.0245, 0.7001], ["O", 0.6306, 0.4765, 0.7969], ["Mg", 0.8419, 0.0143, 0.9378], ["O", 0.1896, 0.3243, 0.6333], ["O", 0.6478, 0.5545, 0.9102], ["O", 0.1611, 0.3262, 0.9621], ["Mg", 0.1402, 0.3621, 0.7], ["O", 0.5478, 0.2905, 0.7436], ["Ta", 0.4654, 0.6427, 0.6587], ["Ta", 0.8199, 0.8173, 0.6541], ["O", 0.4711, 0.094, 0.6953], ["O", 0.2463, 0.6684, 0.8432], ["O", 0.1691, 0.0308, 0.9149], ["Ta", 0.642, 0.9225, 0.8201], ["O", 0.7976, 0.8869, 0.8313], ["O", 0.8875, 0.995, 0.6813], ["O", 0.6482, 0.683, 0.6859], ["O", 0.1318, 0.7961, 0.6328], ["Mg", 0.0559, 0.1997, 0.8767], ["Ta", 0.6592, 0.1784, 0.9403], ["Ta", 0.5135, 0.8492, 0.9016], ["O", 0.2404, 0.3659, 0.8273], ["Mg", 0.3252, 0.0006, 0.938], ["O", 0.4906, 0.1366, 0.9138], ["Ta", 0.1282, 0.8127, 0.6713], ["Ta", 0.1407, 0.2601, 0.797], ["O", 0.737, 0.3396, 0.8545], ["O", 0.8497, 0.8423, 0.9155], ["O", 0.0288, 0.6612, 0.7017], ["O", 0.6733, 0.3216, 0.9625], ["O", 0.0789, 0.9224, 0.7319], ["O", 0.8086, 0.7154, 0.7347], ["O", 0.0113, 0.0391, 0.9616]]}, "definitions": "The barrier for holes is the channel's valence edge less the insulator's, and that for electrons is the insulator's conduction edge less the channel's. By our own rule, the glass's valence edge passes over one filled level for every 20 anions, which in oxides usually puts it 0.2 to 0.7 eV under the highest, and with nitrogen can put it further. Its conduction edge passes over up to as many empty levels that are spread over fewer than ten atoms.", "run_times": ["r²SCAN and HSE06 on the channel's crystal (4 atoms): 11 s on 16 vCPUs (Intel Xeon).", "melt, quench and vibrations of the glass with PET-MAD, 6 runs (96 atoms): 1,979 to 2,067 s each on 4 vCPUs (AMD EPYC).", "r²SCAN relaxation of the glass in the DFT code, 6 runs (96 atoms): 147 to 316 s each on 16 vCPUs (AMD EPYC).", "levels of the glass in the DFT code, once with HSE06 and twice with dielectric-dependent PBE0, 6 runs (96 atoms): 260 to 437 s each on 16 vCPUs (AMD EPYC, Intel Xeon).", "melt and quench of the insulator on the channel with PET-MAD, 10 runs (289 atoms): 551 to 1,463 s each on 16 vCPUs (AMD EPYC, Intel Xeon).", "r²SCAN relaxation of the stack in the DFT code, 10 runs (379 atoms): 407 to 1,831 s each on 16 vCPUs (Intel Xeon)."]}